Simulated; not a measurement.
{"formula": "Sc2CS", "space_group": "R-3m", "property": "band gap", "method": {"name": "HSE06, without phonons or spin–orbit coupling, but for the values that name the coupling", "program": "dft", "known_error": "In our tests on 27 semiconductors to which it gave under 1 eV, HSE06 missed the measured gap by 0.2 eV on average."}, "notes": ["The change that spin–orbit coupling makes to the gap is from HSE06 made self-consistent with it.", "Coordinates of k are in the reciprocal axes of the conventional cell."], "caution": "The crystal's structure or ground state is in some doubt; see the notes after the results.", "values": {"band_gap_eV": 0.22, "gap_type": "indirect", "valence_top_at": "Γ", "conduction_bottom_at": "zone-boundary point k = (0, 0.5, 1)", "least_direct_gap_eV": 1.11, "least_direct_gap_at": "zone-boundary point k = (0, 0.5, 1)", "band_gap_with_spin_orbit_eV": 0.2, "least_direct_gap_with_spin_orbit_eV": 1.11}, "structure": {"cell": {"a": 3.452, "c": 17.735}, "sites": [["Sc", "6c", 0, 0, 0.2643], ["C", "3a", 0, 0, 0], ["S", "3b", 0, 0, 0.5]], "relaxed_in": "r²SCAN", "starting_structure": "a calculated one from the Alexandria database"}, "ground_state": {"method": "r²SCAN", "program": "dft", "energy_above_hull_meV_per_atom": 0, "band_gap_eV": 0.0, "magnetic_order": "none"}, "notes_on_the_results": {"notes": ["The remaining notes are on the crystal's structure and ground state.", "The ground state's bands, in r²SCAN, touch or overlap only slightly, and that functional can close a real gap."]}, "run_times": {"this_property": ["HSE06 single point (4 atoms, 256 k-points): 7 s on 16 vCPUs (AMD EPYC).", "r²SCAN+SOC single point with band energies (4 atoms, 500 k-points, with a search for the band edges over many further k-points): 5 s on 16 vCPUs (AMD EPYC).", "HSE06+SOC single point (4 atoms, 256 k-points): 31 s on 16 vCPUs (AMD EPYC).", "Together these used 11 vCPU-minutes."]}}